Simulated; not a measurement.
{"formula": "MgTe2O5", "space_group": "Pbcn", "property": "the electronic and static permittivities, Born charges and optical vibrations at Γ", "method": {"name": "the dielectric response, starting from the crystal as relaxed in revPBE+D3", "program": "our DFT code", "run_in": "revPBE+D3", "as_run": ["Our DFT code calculated the response to a field and the vibrations at Γ by perturbation theory in revPBE+D3, for the relaxed crystal."], "by_quantity": ["birefringence: revPBE+D3, of the electrons alone, at long wavelengths; in size", "refractive index: revPBE+D3, of the electrons alone, at long wavelengths"], "in_general": "Perturbation theory gives the electronic permittivity and, except in most magnets, the Born charges. Where it can't take the ground state's functional, another stands in. Harmonic vibrations give the ions' part. Against measurements, r²SCAN's electronic permittivity was typically 5% off (HSE06's 2%), at worst 31% high or 66% low, and the top frequency 3%. Across 120 crystals, r²SCAN's static permittivity was typically 4% off below 20, and 21% above. Our DFT code gives the electrons' response and force constants. A repeat uses VASP. Our own scripts take slopes where runs give only forces or Berry phases, impose symmetry and sum rules, find the modes, and apply Gonze and Lee's formulas."}, "notes": ["Our DFT code calculated the response to a field and the vibrations at Γ by perturbation theory in revPBE+D3, for the relaxed crystal."], "structure": {"cell": {"a": 7.281, "b": 10.679, "c": 5.983}, "sites": [["Mg", "4c", 0, 0.0561, 0.25], ["Te", "8d", 0.1337, 0.345, 0.0044], ["O", "4c", 0, 0.4403, 0.25], ["O", "8d", 0.1466, 0.0673, 0.5505], ["O", "8d", 0.1932, 0.2019, 0.1772]], "relaxed_in": "revPBE+D3", "starting_structure": "a measured one from the Crystallography Open Database"}, "values": {"electronic_permittivity": 4.61, "static_permittivity": 15.8, "refractive_index": 2.146, "birefringence": 0.176, "lowest_optical_vibration_at_Γ_in_cm⁻¹": 43, "highest_vibration_at_Γ_without_the_longitudinal_shift_in_cm⁻¹": 800, "highest_vibration_at_Γ_with_the_longitudinal_shift_in_cm⁻¹": 800}, "notes_on_the_results": {"notes": ["Electronic permittivity ε∞, with the ions held: 4.33 along a, 4.39 along b and 5.10 along c, with a mean of 4.61. Well below the gap and above the vibrations, the mean gives a refractive index of 2.146, and the birefringence is 0.176.", "Born charges in e, as means over directions: Mg +2.39 (principal values +2.00, +2.50 and +2.65), Te +4.06 (principal values +2.50, +3.72 and +5.96), O1 −2.67 (principal values −4.54, −2.37 and −1.09), O2 −1.77 (principal values −2.69, −1.61 and −1.00), O3 −2.15 (principal values −4.02, −1.33 and −1.09).", "Static permittivity, with the ions free and the cell held: 20.9 along a, 9.51 along b and 17.0 along c, with a mean of 15.8. Of the 11.2 that the ions add to the mean, 1.80 comes from the vibration at 59 cm⁻¹ (kinetic energy 86% Te and 13% O), 1.77 from that at 156 cm⁻¹ (51% O and 47% Te) and 1.72 from that at 98 cm⁻¹ (69% Te and 23% O). The polar vibrations' mean frequency, weighted by what each adds and taken over inverse squares, is 116 cm⁻¹.", "Optical vibrations at Γ, without the longitudinal shift, run from 43 to 800 cm⁻¹, and number 93. The lowest one's kinetic energy is 80% Te and 18% O, and the highest one's 92% O. With the field that a long polar wave brings, the polar vibrations reach 782 cm⁻¹ at most, so the highest frequency is still the 800 of one that isn't polar."]}, "run_times": {"this_calculation": ["Our DFT code, revPBE+D3 DFPT Γ-point phonons, permittivity and Born charges with their ground state (32 atoms, 36 k-points, further k-points of its own for the field's response): 4.5 min on 16 vCPUs (Intel Xeon)."]}}